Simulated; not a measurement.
{"formula": "CaRhPdP2", "space_group": "I-4m2", "property": "electric field gradients and quadrupole couplings", "method": {"name": "r²SCAN", "program": "dft", "known_error": "In our tests on 74 crystals, 83 quadrupole couplings of various elements lay typically 10% from the measured ones, and within 25% four times in five, though small ones can be far off."}, "notes": ["The gradients are for atoms at rest. Vzz is the tensor's principal value of largest size. A coupling is the size of eQVzz/h, for the isotope's tabulated quadrupole moment Q (Stone, IAEA, INDC(NDS)-0833, 2021)."], "caution": "Some of these results are doubtful; see the notes after them.", "values": {"sites": {"Ca": {"Vzz_1e21_V_per_m2": -0.6, "asymmetry": 0.0, "Vzz_axis": "along c", "isotope": "43Ca", "quadrupole_coupling_size_MHz": 0.588, "highest_NQR_line_MHz": 0.126}, "Rh": {"Vzz_1e21_V_per_m2": -2.49, "asymmetry": 0.0}, "Pd": {"Vzz_1e21_V_per_m2": null}, "P": {"Vzz_1e21_V_per_m2": 3.61, "asymmetry": 0.14}}}, "structure": {"cell": {"a": 4.062, "c": 9.711}, "sites": [["Ca", "2a", 0, 0, 0], ["Rh", "2c", 0, 0.5, 0.25], ["Pd", "2d", 0, 0.5, 0.75], ["P", "4e", 0, 0, 0.3884]], "relaxed_in": "r²SCAN", "starting_structure": "a calculated one from the Open Quantum Materials Database"}, "ground_state": {"method": "r²SCAN", "program": "dft", "energy_above_hull_meV_per_atom": 63, "magnetic_order": "none"}, "notes_on_the_results": {"notes": ["In 10²¹ V/m², Vzz comes out as +2.32 (asymmetry 0.00) at Pd. That isn't given as a value, since it's what is left of large parts that cancel, on which our codes have disagreed.", "At Rh and P, a coarser mesh of k-points may change the gradient by up to a quarter, or by 0.04 × 10²¹ V/m² where it is small."]}, "run_times": {"this_property": ["r²SCAN single point with electric field gradients, 2 runs (5 atoms): 20 s (2,304 k-points) and 35 s (4,800 k-points) on 4 vCPUs (AMD EPYC)."]}}